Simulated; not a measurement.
{"formula": "LaRhGeF", "space_group": "P4/nmm", "property": "plasma frequency and Fermi velocity", "method": {"name": "r²SCAN", "program": "The DFT code and BoltzTraP2 26.3.1", "known_error": "In our tests on 28 metals, its plasma frequencies missed the measured ones by 13% in the median and were mostly too high, most of all in the magnets Fe and FeSn, at 1.7 and 2.6 times the measured."}, "notes": ["BoltzTraP2 interpolated the bands from 354 irreducible k-points. The sums over the Fermi surface are at 300 K, without spin–orbit coupling. The plasma frequency is Drude's, unscreened. All electrons are taken to have one mean free path λ, which isn't calculated. Correlations that make electrons heavier are left out."], "values": {"plasma_frequency_eV": 2.67, "rms_fermi_velocity_1e5_m_per_s": 2.96, "resistivity_times_mean_free_path_1e-16_ohm_m2": 23.7, "lowest_plasma_frequency_eV": 0.61, "highest_plasma_frequency_eV": 3.24, "resistivity_times_mean_free_path_along_best_axis_1e-16_ohm_m2": 16.3, "resistivity_times_mean_free_path_along_worst_axis_1e-16_ohm_m2": 242}, "structure": {"origin_choice": 2, "cell": {"a": 4.126, "c": 8.499}, "sites": [["La", "2c", 0.25, 0.25, 0.3165], ["Rh", "2a", 0.75, 0.25, 0], ["Ge", "2c", 0.25, 0.25, 0.8433], ["F", "2b", 0.75, 0.25, 0.5]], "relaxed_in": "r²SCAN", "starting_structure": "a calculated one from the Alexandria database"}, "ground_state": {"method": "r²SCAN", "program": "dft", "energy_above_hull_meV_per_atom": 29, "magnetic_order": "none"}, "notes_on_the_results": {"notes": ["The plasma frequency is 3.24 eV in the ab plane and 0.61 along c, with a root mean square of 2.67. On their own k-mesh, these sums have 0.56 states per eV and atom at the Fermi level.", "The resistivity times λ is 16.3 × 10⁻¹⁶ Ω m² in the ab plane and 242 along c, with a harmonic mean of 23.7."]}, "run_times": {"this_property": ["r²SCAN single point with band energies, 2 runs (8 atoms, 294 k-points): 13 s (bands at 60 k-points) and 16 s (bands at 147 k-points) on 4 vCPUs (AMD EPYC).", "r²SCAN single point with band energies, 3 runs (8 atoms, 294 k-points): from 9 s (bands at 354 k-points) to 11 s (bands at 320 k-points) on 16 vCPUs (AMD EPYC), summing to 30 s.", "BoltzTraP2, band interpolation and Boltzmann transport, 3 runs (8 atoms, 3 bands): from 4 s (60 irreducible k-points) to 5 s (354 irreducible k-points) on 4 vCPUs (Intel Xeon), summing to 13 s.", "Together these used 11 vCPU-minutes."]}}